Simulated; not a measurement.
{"formula": "Mg2GaPN4", "space_group": "Pmn2_1", "property": "surface energy and band edges", "of": {"face": "(1 0 0)", "terminations": ["GaPN2, with N at 1.37 Å beneath it as cut", "N, with 2 Mg at 0.17 Å beneath it as cut"]}, "method": {"name": "r²SCAN on a slab", "program": "dft"}, "notes": ["The cut breaks 7.0 Mg–N (2.02 to 2.05 Å), 3.5 Ga–N (2.01 Å) and 3.5 P–N (1.68 Å) bonds per nm², for the two new faces together.", "The slab's two sides differ, so its energy and stress are their means, and any pair of numbers is in the order of the terminations.", "The slab is bare and stoichiometric. A learned potential (PET-OMat) chose its cut.", "The remaining notes are on the crystal's structure and ground state.", "The gap in r²SCAN is typically 20 to 30% too narrow, by our tests."], "caution": "Some of these results are doubtful; see the notes after them.", "values": {"mean_surface_energy_J_per_m2": null, "ionisation_energy_eV": null, "electron_affinity_eV": null}, "structure": {"cell": {"a": 6.144, "b": 5.633, "c": 5.075}, "sites": [["Mg", "4b", 0.2479, 0.171, 0], ["Ga", "2a", 0, 0.3542, 0.4933], ["P", "2a", 0, 0.6644, 0.9904], ["N", "2a", 0, 0.3924, 0.1112], ["N", "2a", 0, 0.6553, 0.667], ["N", "4b", 0.2226, 0.8126, 0.089]], "relaxed_in": "r²SCAN", "starting_structure": "a calculated one from the Alexandria database", "slab": {"atoms": 48, "thickness_A": 18.4, "surface_cell": {"a": 5.08, "b": 5.63, "gamma": 90.0}}}, "ground_state": {"method": "r²SCAN", "program": "dft", "energy_above_hull_meV_per_atom": 34, "magnetic_order": "none"}, "notes_on_the_results": {"notes": ["As cut, the slab has an electric field inside, from a polar cut or from charge that passes between its sides, and it wasn't relaxed. Another termination of this face needn't have one. Such a field tilts a slab's levels, and makes its energy depend on its thickness. So its figures are unreliable, and none is given as a value."], "on_the_method": {"known_error": "None applies, since it gives no value."}}, "run_times": {"this_property": ["The learned potential PET-OMat, first guess at the structure, which DFT may not use (16 atoms): 5 s on 4 vCPUs (AMD EPYC).", "The learned potential PET-OMat, screening and relaxations of candidate slabs, 4 runs (at most 128 atoms): from 76 s (1 face) to 11 min (13 faces) on 16 vCPUs, summing to 18 min.", "r²SCAN relaxation in a fixed cell, 5 runs (cell with vacuum, 5 steps): from 26 s (48 atoms, 8 k-points) to 94 s (176 atoms, 4 k-points) on 16 vCPUs (AMD EPYC), summing to 4.6 min.", "r²SCAN relaxation in a fixed cell (32 atoms, 12 k-points, cell with vacuum, 5 steps): 22 s on 4 vCPUs (AMD EPYC 9R45).", "r²SCAN single point, 11 runs: from 22 s (48 atoms, 12 k-points, cell with vacuum) to 6.2 min (96 atoms, 60 k-points, cell with vacuum) on 16 vCPUs (AMD EPYC), summing to 15 min.", "r²SCAN single point, 9 runs: from 9 s (16 atoms, 80 k-points) to 2.2 min (48 atoms, 16 k-points, cell with vacuum) on 4 vCPUs, summing to 5.8 min.", "r²SCAN single point with band energies, 3 runs (cell with vacuum): from 51 s (48 atoms, 16 k-points, bands at 22 k-points) to 5.2 min (176 atoms, 4 k-points, bands at 13 k-points) on 16 vCPUs (AMD EPYC), summing to 7.7 min.", "r²SCAN single point with band energies, 2 runs (16 atoms, bands at 1 k-point): 17 s (36 k-points) and 19 s (54 k-points) on 4 vCPUs (AMD EPYC).", "HSE06 single point with band energies (16 atoms, 36 k-points, bands at 1 k-point): 17 s on 16 vCPUs (AMD EPYC).", "HSE06 single point, 2 runs (6 k-points, cell with vacuum): 2.0 min (32 atoms) and 7.1 min (48 atoms) on 16 vCPUs (AMD EPYC).", "HSE06 single point (112 atoms, 3 k-points, cell with vacuum): 94 min on 32 vCPUs (AMD EPYC).", "Together these used 65 vCPU-hours.", "These runs were for 5 cuts of its faces together."]}}